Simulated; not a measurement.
{"formula": "Hf3TaMn3Fe5", "space_group": "P3m1", "property": "orbital make-up of the electronic states", "method": {"name": "r²SCAN, with Löwdin's projections of the states", "program": "our DFT code", "known_error": "In our tests on 61 crystals, our DFT code and VASP agreed within 0.05 eV on a centre and 1 point on a share nine times in ten, but another choice of orbitals often changes a share by 10 to 60% of itself, and typically moves a centre by 0.1 eV, or by 0.3 for an early metal's d and 0.7 for a metal's p."}, "notes": ["Our DFT code projects the states on free atoms' orbitals, made orthogonal by Löwdin's method, and our own script averages over energy, so counts and shares are approximate.", "A shell's centre is the mean energy of the middle 80% of its filled states, over all its element's atoms, and its marks are the means around their 10% and 90% points. Its count includes its share of the bonds, so a formally empty shell has one too.", "Energies are from the Fermi level, and states are counted down to −12 eV, or −17 for Hf 5d and Ta 5d. A shell may have gaps between its marks, so its centre is a mean and needn't be a level. Weight in a distant band can pull a mark far out, and the centre too.", "Densities of states are of both spins, and are converged to about 5%, except beside narrow peaks and in dips. Those at the Fermi level are averaged over about 0.1 eV, so beside a steep edge they take in its tail.", "The rest of the states lies in shells that aren't named, such as most elements' outer s, or in no orbital, as between the atoms. Most metals' empty p shells aren't projected on, so their neighbours' counts and shares take in part of that weight.", "These states are calculated without spin–orbit coupling, which would split Hf 5d and Ta 5d.", "The remaining notes are on the crystal's structure and ground state.", "r²SCAN puts the magnetic metals Cr, Fe and Co too low in energy beside many of their compounds, so one that has been made can seem unstable, most of all where that element is among its competing phases.", "The magnetic orders were compared without spin–orbit coupling, which is strong on Ta, and can change which is lowest.", "r²SCAN can give a metal moments that are too large, or that the real one lacks, and can choose the wrong order."], "values": {"filled_shells": {"Hf 5d": {"electrons_per_atom": 3.2, "centre_eV": -2.21, "lower_mark_eV": -4.4, "upper_mark_eV": -0.6}, "Ta 5d": {"electrons_per_atom": 4.0, "centre_eV": -2.27, "lower_mark_eV": -4.3, "upper_mark_eV": -0.7}, "Mn 3d": {"electrons_per_atom": 5.9, "centre_eV": -1.77, "lower_mark_eV": -3.7, "upper_mark_eV": -0.4}, "Fe 3d": {"electrons_per_atom": 6.7, "centre_eV": -2.41, "lower_mark_eV": -4.2, "upper_mark_eV": -0.8}}, "states_at_the_fermi_level_per_eV_per_atom": 0.5, "mean_states_per_eV_per_atom_in_ranges_from_the_fermi_level": {"−1.5 to 0 eV": 1.43, "−0.3 to 0 eV": 0.68, "0 to 0.3 eV": 0.46, "0 to 1.5 eV": 0.84}, "shares_at_the_fermi_level_percent": {"Mn 3d": 34, "Fe 3d": 28, "Hf 5d": 16, "Ta 5d": 6, "the rest": 16}, "states_at_the_fermi_level_per_eV_per_atom_of_its_element": {"Hf 5d": 0.32, "Ta 5d": 0.37, "Mn 3d": 0.68, "Fe 3d": 0.33}}, "structure": {"cell": {"a": 4.986, "c": 8.03}, "sites": [["Hf", "1a", 0, 0, 0], ["Hf", "1a", 0, 0, 0.3796], ["Hf", "1b", "1/3", "2/3", 0.5056], ["Ta", "1b", "1/3", "2/3", 0.8771], ["Mn", "3d", 0.8329, 0.1671, 0.6952], ["Fe", "1c", "2/3", "1/3", 0.4392], ["Fe", "1c", "2/3", "1/3", 0.9439], ["Fe", "3d", 0.4986, 0.5014, 0.1888]], "relaxed_in": "r²SCAN", "starting_structure": "a calculated one, made by putting other elements into a structure from the Materials Project or the Crystallography Open Database and relaxing it with the learned potential PET-OMat"}, "ground_state": {"method": "r²SCAN", "program": "our DFT code", "energy_above_hull_meV_per_atom": 61, "magnetic_order": "ferrimagnetic"}, "notes_on_the_results": {"notes": ["Within 1.5 eV of the Fermi level the density of states, per eV and atom and averaged over about 0.1 eV, is highest (2.03) at −1.15 eV. It stays above half of that from −2.78 to −0.38 eV, which reaches beyond those 1.5 eV. Within 1.5 eV of the Fermi level it is lowest (0.46) at +0.15 eV."]}, "run_times": {"this_property": ["Our DFT code, r²SCAN single point with density of states (12 atoms, 320 k-points, 1,800-point k-mesh for the density of states, spin-polarised): 1.9 min on 16 vCPUs (AMD EPYC)."]}}